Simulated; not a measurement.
{"formula": "Ti3NiAl2C", "space_group": "Fd-3m", "property": "orbital make-up of the electronic states", "method": {"name": "r²SCAN, with Löwdin's projections of the states", "program": "our DFT code", "known_error": "In our tests on 61 crystals, our DFT code and VASP agreed within 0.05 eV on a centre and 1 point on a share nine times in ten, but another choice of orbitals often changes a share by 10 to 60% of itself, and typically moves a centre by 0.1 eV, or by 0.3 for an early metal's d and 0.7 for a metal's p."}, "notes": ["Our DFT code projects the states on free atoms' orbitals, made orthogonal by Löwdin's method, and our own script averages over energy, so counts and shares are approximate.", "A shell's centre is the mean energy of the middle 80% of its filled states, over all its element's atoms, and its marks are the means around their 10% and 90% points. Its count includes its share of the bonds, so a formally empty shell has one too.", "Energies are from the Fermi level, and states are counted down to −12 eV, or −17 for Ti 3d, Al 3p and C 2p. A shell may have gaps between its marks, so its centre is a mean and needn't be a level. Weight in a distant band can pull a mark far out, and the centre too.", "Densities of states are of both spins, and are converged to about 5%, except beside narrow peaks and in dips. Those at the Fermi level are averaged over about 0.1 eV, so beside a steep edge they take in its tail.", "The rest of the states lies in shells that aren't named, such as most elements' outer s, or in no orbital, as between the atoms. Most metals' empty p shells aren't projected on, so their neighbours' counts and shares take in part of that weight."], "values": {"filled_shells": {"Ti 3d": {"electrons_per_atom": 2.8, "centre_eV": -1.87, "lower_mark_eV": -5.1, "upper_mark_eV": -0.2}, "Ni 3d": {"electrons_per_atom": 8.8, "centre_eV": -2.25, "lower_mark_eV": -3.4, "upper_mark_eV": -1.2}, "Al 3p": {"electrons_per_atom": 2.6, "centre_eV": -3.0, "lower_mark_eV": null, "upper_mark_eV": -0.6}, "C 2p": {"electrons_per_atom": 3.4, "centre_eV": -3.31, "lower_mark_eV": -4.8, "upper_mark_eV": -2.1}}, "states_at_the_fermi_level_per_eV_per_atom": 0.81, "mean_states_per_eV_per_atom_in_ranges_from_the_fermi_level": {"−1.5 to 0 eV": 0.74, "−0.3 to 0 eV": 0.83, "0 to 0.3 eV": 0.47, "0 to 1.5 eV": 0.56}, "shares_at_the_fermi_level_percent": {"Ti 3d": 72, "Al 3p": 13, "Ni 3d": 7, "C 2p": 1, "the rest": 8}, "states_at_the_fermi_level_per_eV_per_atom_of_its_element": {"Ti 3d": 1.36, "Ni 3d": 0.39, "Al 3p": 0.37, "C 2p": 0.055}}, "structure": {"origin_choice": 2, "cell": {"a": 11.41}, "sites": [["Ti", "48f", 0.4355, 0.125, 0.125], ["Ni", "16c", 0, 0, 0], ["Al", "32e", 0.2074, 0.2074, 0.2074], ["C", "16d", 0.5, 0.5, 0.5]], "relaxed_in": "r²SCAN", "starting_structure": "a calculated one from the Materials Project"}, "ground_state": {"method": "r²SCAN", "program": "our DFT code", "energy_above_hull_meV_per_atom": 0, "magnetic_order": "none"}, "notes_on_the_results": {"notes": ["Part of Al 3p lies far down, among the s bands, which pull its lower mark down to −6.9 eV, so that isn't given as a value.", "Within 1.5 eV of the Fermi level the density of states, per eV and atom and averaged over about 0.1 eV, is highest (0.98) at −1.00 eV. It stays above half of that from −1.53 to −0.63 eV. Within 1.5 eV of the Fermi level it is lowest (0.27) at +0.30 eV."]}, "run_times": {"this_property": ["Our DFT code, r²SCAN single point with density of states (28 atoms, 6×6×6 k-mesh, 10×10×10 k-mesh for the density of states): 25 s on 16 vCPUs (AMD EPYC)."]}}